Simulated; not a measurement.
{"formula": "Ba2RhZn3", "space_group": "Fmmm", "property": "electric field gradients and quadrupole couplings", "method": {"name": "r²SCAN", "program": "dft", "known_error": "In our tests on 74 crystals, 83 quadrupole couplings of various elements lay typically 10% from the measured ones, and within 25% four times in five, though small ones can be far off."}, "notes": ["The gradients are for atoms at rest. Vzz is the tensor's principal value of largest size. A coupling is the size of eQVzz/h, for the isotope's tabulated quadrupole moment Q (Stone, IAEA, INDC(NDS)-0833, 2021). A site's number counts its element's sites in the structure's order."], "caution": "Some of these results are doubtful; see the notes after them.", "structure": {"cell": {"a": 9.134, "b": 9.235, "c": 15.269}, "sites": [["Ba", "8f", 0.25, 0.25, 0.25], ["Ba", "8h", 0, 0.2435, 0], ["Rh", "8i", 0, 0, 0.1609], ["Zn", "8i", 0, 0, 0.3244], ["Zn", "16n", 0.2444, 0, 0.086]], "relaxed_in": "r²SCAN", "starting_structure": "a calculated one from the Alexandria database"}, "values": {"sites": {"Ba1": {"Vzz_1e21_V_per_m2": -6.81, "asymmetry": 0.73, "isotope": "137Ba", "quadrupole_coupling_size_MHz": 38.9, "highest_NQR_line_MHz": 21.1}, "Ba2": {"Vzz_1e21_V_per_m2": -5.48, "asymmetry": 0.39, "isotope": "137Ba", "quadrupole_coupling_size_MHz": 31.3, "highest_NQR_line_MHz": 16.0}, "Rh": {"Vzz_1e21_V_per_m2": 5.43, "asymmetry": 0.37}, "Zn1": {"Vzz_1e21_V_per_m2": 8.29, "asymmetry": 0.36, "Vzz_axis": "along b", "isotope": "67Zn", "quadrupole_coupling_size_MHz": 24.5, "highest_NQR_line_MHz": 7.16}, "Zn2": {"Vzz_1e21_V_per_m2": 6.34, "asymmetry": 0.6, "Vzz_axis": "along b", "isotope": "67Zn", "quadrupole_coupling_size_MHz": 18.7, "highest_NQR_line_MHz": 5.29}}}, "ground_state": {"method": "r²SCAN", "program": "dft", "energy_above_hull_meV_per_atom": 79, "magnetic_order": "none"}, "notes_on_the_results": {"notes": ["At Ba1, Ba2 and Rh, a coarser mesh of k-points may change the gradient by up to a quarter, or by 0.04 × 10²¹ V/m² where it is small."]}, "run_times": {"this_property": ["r²SCAN single point with electric field gradients, 2 runs (12 atoms): 16 s (600 k-points) and 18 s (288 k-points) on 16 vCPUs (AMD EPYC)."]}}